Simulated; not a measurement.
{"formula": "Sc8AgGa2", "space_group": "C2/m", "property": "magnetic moments under pressure", "method": {"name": "r²SCAN, from cells of slightly less and more volume with the shape and atoms relaxed, at 0 K", "program": "dft", "known_error": "In our tests of r²SCAN on three strongly magnetic metals, the net moment's fall with pressure was within 12% of the measured one in two of them, but three times too small in YFe₂, and in 29 crystals whose d ln m/d ln V was 1 or more, another meta-GGA found no magnetic order in half, and typically differed by a factor of two in the rest."}, "caution": "The crystal's structure or ground state is in some doubt; see the notes after the results.", "values": {"log_moment_slope_with_log_volume": 2.17, "hydrostatic_bulk_modulus_GPa": 64.9}, "structure": {"cell": {"a": 17.139, "b": 4.605, "c": 6.367, "beta": 104.51}, "sites": [["Sc", "4i", 0.0933, 0, 0.4708], ["Sc", "4i", 0.1618, 0, 0.971], ["Sc", "4i", 0.2938, 0, 0.688], ["Sc", "4i", 0.4746, 0, 0.2344], ["Ag", "2a", 0, 0, 0], ["Ga", "4i", 0.3141, 0, 0.2664]], "relaxed_in": "r²SCAN", "starting_structure": "a calculated one from the Alexandria database"}, "ground_state": {"method": "r²SCAN", "program": "dft", "energy_above_hull_meV_per_atom": 80, "magnetic_order": "antiferromagnetic"}, "notes_on_the_results": {"notes": ["With 2% less and more volume (steps of 0.02 in ln V), and the shape and atoms relaxed, in the same magnetic order, the pressure changes by +1.35 and −1.25 GPa, which is a bulk modulus of 64.9 GPa. Each 1% of volume changes a by 0.45%, b by 0.17% and c by 0.37%, and the angles too.", "The integral of the spin density's size, which is 0.34 μB per atom, changes by −4.38% when squeezed and by +4.32% when stretched, so d ln m/d ln V is 2.17.", "The remaining notes are on the crystal's structure and ground state.", "DFT often gives a metal weak moments that the real one lacks, so this one's may not be real."]}, "run_times": {"this_property": ["r²SCAN relaxation in a fixed cell, 9 runs (22 atoms, 192 k-points, spin-polarised): from 2.3 min (2 steps) to 7.5 min (4 steps) on 16 vCPUs (Intel Xeon), summing to 38 min."]}}